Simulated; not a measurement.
{"film": "amorphous In–Zn oxide (In:Zn = 2:1)", "defect": "an oxygen vacancy", "method": "Plane-wave PAW DFT in VASP 6.6.1, with the potentials In_d, Ga_d_GW, Zn, O and H, at 450 eV, in a periodic amorphous cell of about 72 metal atoms, made self-consistent at the one k-point (¼, ¼, ¼). Each run begins with a rough one in PBEsol, which in a charged cell gives a BRMIX warning, as it starts from neutral atoms. Every run is a single point at a structure that r²SCAN relaxed in our DFT code, in a cell that a learned potential had quenched. A defect's structure is a minimum from a search about one site. It needn't be the lowest there, nor its charge the stable one. The cell has one defect for about 100 O, and a uniform background cancels any charge. Its O are matched to the perfect film's by the least movement, which also names any vacant site, and a distance from the defect is from the nearest of that site and its H. r²SCAN and LAK are meta-GGAs, and HSE06 is a screened hybrid. A quadrupole coupling, as NMR sees it, is C_Q = eQV_zz/h, where V_zz is the largest principal value in size of the electric field gradient at the nucleus, with the atoms at rest and no spin. η is that tensor's asymmetry, from 0 to 1, and near 1 the sign of C_Q means little. Q is 2.85783 for ²H, −25.58 for ¹⁷O, 772 for ¹¹⁵In, 107 for ⁷¹Ga and 122 for ⁶⁷Zn, in mb (Pyykkö, Mol. Phys. 116, 1328, 2018), the last good to 8%. The cores are frozen, so their polarisation is left out. The atoms described are any H, any hydroxyl's O, the nearest metal to any H on metal and, where electrons are trapped, the nearby metal or pair of metals whose spheres gain most s electrons in r²SCAN. Beside an H, those must also match the metals that hold the electrons in our DFT code. If that leaves no O or no metal, the most changed one is added, which is that within 4 Å whose 1s level the defect moves most, up or down. In, Ga and Zn count as bonded to O within 2.65, 2.35 and 2.5 Å, and to H within 2.45, 2.2 and 2.25, and H to O within 1.3.", "film's_making": "The film is modelled by 8 cubic, periodic and stoichiometric cells of 168 atoms, with no surface and no hydrogen of their own. A learned potential cooled each from a melt, at 30 K/ps from 1,900 to 700 K, at no pressure. Most compositions were cooled more slowly, but those like this one then tend to crystallise. r²SCAN relaxed the cells to zero pressure, though a cube keeps a shear stress of about 1 GPa, and aged them: it put a vacancy (neutral, and +2) or a proton at each O, or a hydride beside each metal atom, relaxed, undid that and relaxed again, and kept any form that was over 0.04 eV lower with no O–O or metal–metal bond. A wider search can still find lower ones. A sputtered or ALD film isn't made so, and its structure may differ.", "known_errors": "Against PySCF's r²SCAN with all electrons in 11 small molecules, the gradients at In, Ga and Zn were on average 10 to 12% too small with the usual potentials, and 2 to 4% with semicore ones, which free the next s and p shells. With either they were about 4% too small at O, and 3% too large at H. In four cells of amorphous InGaZnO₄, semicore potentials raised In's by 10%, Ga's by 9% and Zn's by 4%. No value here is corrected for that. In five defects' cells with the usual potentials, a cutoff of 600 eV or four k-points moved an element's in r²SCAN by under 1% on average. No larger cell was tried, and no second code has repeated a film.", "lab_check": "Against seven measured couplings of Zn, Ga and O in crystalline oxides and hydroxides, r²SCAN's median miss was 20%, which misses our bar of 15%, LAK's 20% and HSE06's 18%. r²SCAN's were 20 to 26% too small at three Ga, 43% at the one Zn, and up to 17% too large at three O. With semicore potentials, which we tried afterwards, its median miss was 18%. We found none at In or H, or in a film.", "series": "Quadrupole couplings: oxygen vacancies in amorphous In–Zn oxide (In:Zn = 2:1)", "cell": {"name": "cell 4, site 160", "atoms_with_no_defect": "In48 Zn24 O96", "side_Å": 13.02, "film's_density_g/cm³": 6.48}, "charge": "+2", "metals_about_the_vacant_site_in_the_perfect_film": "In4Zn", "atoms_within_4_Å_of_the_defect_or_described_below,_by_their_numbers_in_this_cell,_xyz_in_Å": "the vacant site: 0.00 0.00 0.00; O 143: -0.44 1.24 1.17; Zn 51: -0.89 -0.12 -2.13; In 35: 0.17 -2.35 0.27; In 47: -2.20 0.21 1.01; In 38: 0.20 2.48 -0.33; O 102: -0.27 -1.94 -1.65; O 110: 0.35 1.43 -2.15; O 77: -1.65 -1.74 1.15; In 19: 2.43 0.21 1.31; O 94: -2.62 0.47 -1.27; O 93: 1.94 -1.89 1.26; O 145: 2.95 0.01 -0.72; O 108: 1.99 2.26 0.91; O 137: 1.36 0.23 3.16; In 2: 2.50 0.96 -2.46; In 10: 0.71 2.33 2.78; O 119: -1.83 3.36 -0.57", "about_this_form": ["The film doesn't go back once this defect is undone, so its changes include a lasting rearrangement."], "nuclei": [{"nucleus": "¹⁷O of atom 145", "is": "the most changed O within 4 Å", "neighbours_(and_how_many_O_each_metal_has)": "In at 2.04 Å (5 O), In at 2.10 Å (5 O), In at 2.10 Å (5 O)", "from_the_defect_Å": 3.03, "in_the_perfect_film": "Zn at 2.07 Å (4 O), In at 2.12 Å (5 O), In at 2.14 Å (6 O), In at 2.15 Å (5 O)", "moved_from_there_Å": 0.31, "in_the_perfect_film_in_r²SCAN": {"C_Q_MHz": -0.54, "η": 0.97}, "C_Q_MHz": {"r²SCAN": 3.93, "LAK": 3.58, "HSE06": 4.15}, "η": {"r²SCAN": 0.31, "LAK": 0.25, "HSE06": 0.33}}, {"nucleus": "¹¹⁵In of atom 2", "is": "the most changed metal within 4 Å", "neighbours": "O at 2.01, 2.04, 2.08, 2.22 and 2.34 Å; nearest metal In at 3.23 Å", "from_the_defect_Å": 3.64, "in_the_perfect_film": "O at 2.02, 2.07, 2.12, 2.19 and 2.22 Å; nearest metal Zn at 2.97 Å", "moved_from_there_Å": 0.17, "in_the_perfect_film_in_r²SCAN": {"C_Q_MHz": -214, "η": 0.72}, "C_Q_MHz": {"r²SCAN": 226, "LAK": 225, "HSE06": 237}, "η": {"r²SCAN": 0.8, "LAK": 0.81, "HSE06": 0.82}}], "other_atoms_within_4_Å": {"columns": "the atom (and its neighbours), its distance from the defect in Å, C_Q in MHz in the perfect film in r²SCAN, the same here in r²SCAN, LAK and HSE06, and η here in r²SCAN", "rows": ["O 143 (In3, was In4) 1.76 -1.37 3.87 3.52 4.17 0.51", "Zn 51 (4 O, was 5 O) 2.31 -24.9 -10.0 -10.2 -10.5 0.61", "In 35 (4 O, was 5 O) 2.37 163 276 270 -290 0.97", "In 47 (5 O) 2.43 -278 -293 -292 -309 0.95", "In 38 (5 O, was 6 O) 2.51 -226 -296 -294 -314 0.49", "O 102 (In2Zn, was In2Zn2) 2.56 3.42 5.61 5.11 5.91 0.70", "O 110 (In3Zn) 2.60 1.28 -1.22 -1.13 -1.24 0.60", "O 77 (In3) 2.66 5.20 6.00 5.56 6.30 0.10", "In 19 (5 O, was 6 O) 2.77 213 261 257 275 0.39", "O 94 (In2Zn2) 2.95 -2.60 -2.10 1.99 -2.20 0.98", "O 93 (In4) 2.99 2.33 3.52 3.31 3.67 0.72", "O 108 (In4) 3.15 1.95 2.54 2.41 2.66 0.32", "O 137 (In3Zn) 3.45 4.32 5.34 4.93 5.67 0.30", "In 10 (6 O, was 5 O) 3.70 -196 165 162 175 0.32", "O 119 (In3Zn) 3.87 1.20 -1.17 -1.14 -1.20 0.69"]}, "run_times": ["r²SCAN ground state, with core levels and field gradients, in VASP, 2 runs (167 to 168 atoms): 445 to 707 s each on 16 vCPUs (AMD EPYC).", "LAK ground state, with core levels and field gradients, in VASP (167 atoms): 619 s on 16 vCPUs (Intel Xeon).", "HSE06 ground state, with core levels and field gradients, in VASP (167 atoms): 2,077 s on 16 vCPUs (AMD EPYC)."]}